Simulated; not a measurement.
{"formula": "Cu2NiO2", "space_group": "C2/c", "property": "effective masses", "method": {"name": "r²SCAN without spin–orbit coupling or phonons, as the bare bands' conductivity masses, averaged over each edge's carriers at 300 K", "program": "The DFT code and BoltzTraP2 26.3.1", "known_error": "We have no test on magnets, whose masses depend strongly on the functional."}, "notes": ["A carrier's mass is the harmonic mean over directions.", "The distance to the next band is the least at one k-point, among the states within 0.1 eV of the edge.", "The moments are held in their order, which a real crystal may have lost at 300 K. Another order, even of nearly the same energy, can halve or double a heavy mass.", "The remaining notes are on the crystal's structure and ground state.", "r²SCAN binds monovalent Cu in oxides too weakly against divalent Cu and the metal, by about 0.1 eV for each Cu atom in our test against measurement. So it makes Cu₂O unstable against CuO and Cu, though the real one is stable.", "r²SCAN can choose the wrong magnetic order, or give one to a crystal that really has none."], "caution": "Some of these results are doubtful; see the notes after them.", "structure": {"cell": {"a": 7.476, "b": 8.284, "c": 5.257, "beta": 130.43}, "sites": [["Cu", "4a", 0, 0, 0], ["Cu", "4c", 0.25, 0.25, 0], ["Ni", "4e", 0, 0.4277, 0.25], ["O", "8f", 0.1977, 0.4192, 0.7321]], "relaxed_in": "r²SCAN", "starting_structure": "a calculated one from the Alexandria database"}, "values": {"electron_mass_mₑ": 1.5, "electron_masses_by_direction_mₑ": {"at 23° from a": 0.66, "at 23° from the normal to the ab plane": 2.2, "along b": 11}, "electron_density_of_states_mass_mₑ": 1.9, "effective_density_of_conduction_states_at_300_K_per_cm3": 6.8e+19, "distance_to_the_next_conduction_band_of_its_spin_eV": 0.46, "hole_mass_mₑ": 1.5, "hole_masses_by_direction_mₑ": {"at 12° from c": 0.8, "at 12° from the normal to the bc plane": 2.6, "along b": 3.0}, "hole_density_of_states_mass_mₑ": 1.7, "effective_density_of_valence_states_at_300_K_per_cm3": 5.8e+19, "distance_to_the_next_valence_band_of_its_spin_eV": 0.03}, "ground_state": {"method": "r²SCAN", "program": "dft", "energy_above_hull_meV_per_atom": 157, "magnetic_order": "antiferromagnetic"}, "notes_on_the_results": {"notes": ["HSE06 puts a band edge in another valley, so the masses may differ from these.", "The gap of these bands, 0.51 eV, is well under HSE06's, 1.91, but HSE06 can overstate the gaps of such compounds, so either may be the nearer.", "The real crystal may be a metal, without these band edges.", "The magnetic cell is twice as large as the crystal's primitive cell. That folds the bands, so the next band can be the same one, brought from another wavevector.", "The remaining notes are on the crystal's structure and ground state.", "Another structure of this formula, one built by analogy with a form of Ag₂NiO₂, in space group R-3m, lies 14 meV per atom below the crystal.", "Without a U, the gap in r²SCAN of a compound with moments on an open d shell can be several times too narrow."]}, "run_times": {"this_property": ["r²SCAN single point with band energies, 5 runs (20 atoms, 150 k-points, spin-polarised): from 35 s (bands at 73 k-points) to 61 s (bands at 320 k-points) on 16 vCPUs (AMD EPYC), summing to 4.3 min.", "BoltzTraP2, band interpolation and Boltzmann transport (20 atoms, 14 bands, 576 irreducible k-points): 11 s on 4 vCPUs (AMD EPYC).", "Together these used 70 vCPU-minutes."]}}